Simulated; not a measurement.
{"formula": "La3Pd4Sn7", "space_group": "C2/m", "property": "electric field gradients and quadrupole couplings", "method": {"name": "r²SCAN", "program": "our DFT code", "known_error": "In our tests on 74 crystals, 83 quadrupole couplings of various elements lay typically 10% from the measured ones, and within 25% four times in five, though small ones can be far off."}, "notes": ["The gradients are for atoms at rest. Vzz is the tensor's principal value of largest size. A coupling is the size of eQVzz/h, for the isotope's tabulated quadrupole moment Q (Stone, IAEA, INDC(NDS)-0833, 2021). A site's number counts its element's sites in the structure's order.", "Spin–orbit coupling is left out, which can move the gradients at and beside Sn. In our tests it moved some heavy elements' by next to nothing, and Bi's in Bi₂Se₃ by over half."], "caution": "Some of these results are doubtful; see the notes after them.", "structure": {"cell": {"a": 17.259, "b": 4.587, "c": 10.263, "beta": 125.29}, "sites": [["La", "2a", 0, 0, 0], ["La", "4i", 0.3243, 0, 0.3233], ["Pd", "4i", 0.131, 0, 0.8666], ["Pd", "4i", 0.3476, 0, 0.7172], ["Sn", "2c", 0, 0, 0.5], ["Sn", "4i", 0.1678, 0, 0.4316], ["Sn", "4i", 0.3154, 0, 0.9447], ["Sn", "4i", 0.4922, 0, 0.2622]], "relaxed_in": "r²SCAN", "starting_structure": "a calculated one from the Alexandria database"}, "values": {"sites": {"La1": {"Vzz_1e21_V_per_m2": -2.39, "asymmetry": 0.42, "Vzz_axis": "at 16° to its shortest bond (to Pd)", "isotope": "139La", "quadrupole_coupling_size_MHz": 11.9, "highest_NQR_line_MHz": 2.51}, "La2": {"Vzz_1e21_V_per_m2": 4.48, "asymmetry": 0.34, "Vzz_axis": "towards a neighbouring Sn", "isotope": "139La", "quadrupole_coupling_size_MHz": 22.3, "highest_NQR_line_MHz": 4.72}, "Pd1": {"Vzz_1e21_V_per_m2": 3.21, "asymmetry": 0.56, "isotope": "105Pd", "quadrupole_coupling_size_MHz": 51.2, "highest_NQR_line_MHz": 14.6}, "Pd2": {"Vzz_1e21_V_per_m2": -1.54, "asymmetry": 0.42, "isotope": "105Pd", "quadrupole_coupling_size_MHz": 24.6, "highest_NQR_line_MHz": 7.13}, "Sn1": {"Vzz_1e21_V_per_m2": 16.5, "asymmetry": 0.73}, "Sn2": {"Vzz_1e21_V_per_m2": 15.5, "asymmetry": 0.81}, "Sn3": {"Vzz_1e21_V_per_m2": 3.88, "asymmetry": 0.54}, "Sn4": {"Vzz_1e21_V_per_m2": -10.7, "asymmetry": 0.38}}}, "ground_state": {"method": "r²SCAN", "program": "our DFT code", "energy_above_hull_meV_per_atom": 31, "magnetic_order": "none"}, "notes_on_the_results": {"notes": ["The gradient at Pd1 and Pd2 is what is left of large parts that cancel. In our repeats of gradients over 0.3 × 10²¹ V/m² that passed our other checks, our DFT code's and VASP's sizes differed by over a quarter at 3 of 36 sites of Pd and 12 of 55 of Pt.", "At Pd1, Pd2, Sn1, Sn2, Sn3 and Sn4, a coarser mesh of k-points may change the gradient by up to a quarter, or by 0.04 × 10²¹ V/m² where it is small.", "Where the asymmetry is near 1, Vzz's sign and axis say little."]}, "run_times": {"this_property": ["Our DFT code, r²SCAN single point with electric field gradients, 2 runs (14 atoms): 28 s (288 k-points) and 33 s (675 k-points) on 16 vCPUs (Intel Xeon)."]}}